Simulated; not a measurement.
{"formula": "AgGeF6", "space_group": "C2/m", "property": "magnetic ground state among collinear orders", "method": {"name": "r²SCAN+rVV10", "program": "dft", "known_error": "On insulators without a U in our tests, it told rightly whether a magnet has a net moment or is an antiferromagnet in 124 of 135, missed measured ordered moments by 0.4 μB on average, and gave an order to 9 of 22 that really have none. Its competing phases and elements may have used any of our builds. Put on one zero, their energies agreed within 0.13 meV per atom in nine of ten, but about one magnetic run in fifty ended in another state."}, "notes": ["The moments are spins alone, and a site's is that within a sphere whose radius is about 0.4 of its atom's shortest bond.", "A label such as F1 counts that element's sites, in the structure's order.", "Without a U, the gap in r²SCAN+rVV10 of a compound with moments on an open d shell can be several times too narrow."], "caution": "Some of these results are doubtful; see the notes after them.", "values": {"magnetic_order": "antiferromagnetic", "kind_of_order_is_decided_in_this_method": false, "net_moment_μB_per_formula_unit": 0.0, "site_moments_μB": {"Ag": [0.62, -0.62], "F1": [0.1, -0.1]}, "list_of_orders": [{"order": "the ground state's order (spins opposed in none of the Ag–Ag pairs at 5.06 Å, half at 5.17 Å and all at 7.12 Å)", "energy_meV_per_magnetic_atom": -2.1}, {"order": "spins opposed in all of the Ag–Ag pairs at 5.06 Å, half at 5.17 Å and none at 7.12 Å", "energy_meV_per_magnetic_atom": -2.0}, {"order": "spins opposed in none of the Ag–Ag pairs at 5.06 Å, half at 5.17 Å and none at 7.12 Å", "energy_meV_per_magnetic_atom": -1.7}, {"order": "spins opposed in all of the Ag–Ag pairs at 5.06 Å, none at 5.17 Å and all at 7.12 Å", "energy_meV_per_magnetic_atom": -0.7}, {"order": "parallel spins", "energy_meV_per_magnetic_atom": 0}]}, "structure": {"cell": {"a": 8.418, "b": 6.001, "c": 5.058, "beta": 122.46}, "sites": [["Ag", "2a", 0, 0, 0], ["Ge", "2d", 0, 0.5, 0.5], ["F", "4i", 0.259, 0, 0.4243], ["F", "8j", 0.0692, 0.2914, 0.7913]], "relaxed_in": "r²SCAN+rVV10", "starting_structure": "a calculated one from the Alexandria database"}, "ground_state": {"method": "r²SCAN+rVV10", "program": "dft", "energy_above_hull_meV_per_atom": 31}, "notes_on_the_results": {"notes": ["A second start reached a lower form with another magnetic state, so the kind of order isn't decided.", "By their coarse meshes of k-points, the list's energies can be several meV off.", "The crystal's relaxation moved far from the starting structure.", "The crystal's strongest bonds, judged by their lengths, formed chains before its relaxation, and now form a three-dimensional network.", "Started from a learned potential's guess instead, DFT relaxes the crystal into another form, with space group P-1 and 12.44 Å³ per atom, which is 31 meV per atom lower. That form is ferromagnetic, with moments of up to 0.62 μB within atomic spheres.", "The crystal lies 31 meV per atom above another structure of this formula, one built by analogy with a form of AgSnF₆, in space group P-1.", "Spins are parallel out to 5.06 Å, and opposed in half of the Ag–Ag pairs at 5.17 Å and in half at 5.43 Å. The spins form alternating (110) layers, 4.6 Å apart.", "This is the lowest state found from 12 collinear starts. The list's distances and energies, per Ag, are from rougher runs with fewer k-points, on the structure relaxed from parallel spins. With the full k-points, and relaxed only where that promised a gain, this state lies 2.1 meV per Ag below parallel spins. Relaxing this order promised next to no gain, so its structure is the one to which the parallel start relaxed. The list leaves out further states, from +0.2 up."]}}